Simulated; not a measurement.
{"formula": "Cs2NaCuCl6", "space_group": "Fm-3m", "property": "effective masses", "method": {"name": "r²SCAN+rVV10 without spin–orbit coupling or phonons, as the bare bands' conductivity masses, averaged over each edge's carriers at 300 K", "program": "The DFT code and BoltzTraP2 26.3.1", "known_error": "We have no test on magnets, whose masses depend strongly on the functional."}, "notes": ["The distance to the next band is the least at one k-point, among the states within 0.1 eV of the edge.", "The masses are averaged over magnetic domains.", "The moments are held in their order, which a real crystal may have lost at 300 K. Another order, even of nearly the same energy, can halve or double a heavy mass.", "The remaining notes are on the crystal's structure and ground state.", "Without a U, the gap in r²SCAN+rVV10 of a compound with moments on an open d shell can be several times too narrow.", "r²SCAN+rVV10 can choose the wrong magnetic order, or give one to a crystal that really has none."], "caution": "Some of these results are doubtful; see the notes after them.", "values": {"electron_mass_mₑ": 1.6, "electron_density_of_states_mass_mₑ": 1.6, "effective_density_of_conduction_states_at_300_K_per_cm3": 4.9e+19, "distance_to_the_next_conduction_band_of_its_spin_eV": 0.23, "hole_mass_mₑ": 2.5, "hole_density_of_states_mass_mₑ": 4.4, "effective_density_of_valence_states_at_300_K_per_cm3": 2.3e+20, "distance_to_the_next_valence_band_of_its_spin_eV": 0.0}, "structure": {"cell": {"a": 10.193}, "sites": [["Cs", "8c", 0.25, 0.25, 0.25], ["Na", "4a", 0, 0, 0], ["Cu", "4b", 0.5, 0.5, 0.5], ["Cl", "24e", 0.2689, 0, 0]], "relaxed_in": "r²SCAN+rVV10", "starting_structure": "a calculated one from the Alexandria database"}, "ground_state": {"method": "r²SCAN+rVV10", "program": "dft", "energy_above_hull_meV_per_atom": 12, "magnetic_order": "antiferromagnetic"}, "notes_on_the_results": {"notes": ["The gap of these bands, 0.54 eV, is well under HSE06's, 1.44, but HSE06 can overstate the gaps of such compounds, so either may be the nearer.", "The real crystal may be a metal, without these band edges.", "The magnetic cell is twice as large as the crystal's primitive cell. That folds the bands, so the next band can be the same one, brought from another wavevector."]}, "run_times": {"this_property": ["r²SCAN+rVV10 single point with band energies, 7 runs (20 atoms, 108 k-points, spin-polarised): from 10 s (bands at 1 k-point) to 83 s (bands at 320 k-points) on 16 vCPUs, summing to 4.6 min.", "BoltzTraP2, band interpolation and Boltzmann transport (20 atoms, 24 bands, 353 irreducible k-points): 12 s on 4 vCPUs (AMD EPYC).", "Together these used 74 vCPU-minutes."]}}